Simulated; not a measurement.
{"series": "A molecule breaks one of a surface atom's bonds (the etchant: CHF₃; the proton's relay: none; the atom's end groups: F₂; the atom's bonds to the solid: 2; the kind of bond: one to the solid)", "what_changes": "the surface and its site", "about": "These values are gathered from the members' own records, and the series may have further members that aren't given here. A pair of members is compared in the methods that have both. The methods disagree on it if two put it in opposite orders, each by more than any stated margin, and it's otherwise too close to tell if one is within that margin. Signs are counted likewise. A percentage is null where the mean size is within the margin. Agreement between methods doesn't show that they're right.", "quantities": [{"quantity": "the barrier from the lowest earlier minimum on the surface to the saddle, in eV", "methods_and_checks": ["Plane-wave PAW DFT on slabs in VASP 6.6.1, with no zero-point terms. A learned potential proposed the structures, r²SCAN+rVV10 converged them, and any other method is a single point on those. Where 17 saddles from the same search were set against experiments, mostly for small molecules on silicon and metals, r²SCAN+rVV10's energy from the gas was off by 0.38 eV on average (70% of their mean size), and too low in 16. Against seven measured activation energies of eliminations from silanes, halodisilanes and germanes in the gas, r²SCAN+rVV10 with zero-point terms was off by 0.18 eV on average (8%), and missed our mark on the changes between like reactions (0.28 eV off, or about 100% of their mean size). On those molecules ωB97M-V (7%) and CCSD(T) (5%) met our marks. The highest step of one atom's removal didn't predict the measured activation energies of eight whole etches of Si and SiO₂, and missed our mark. Three of those, all by halogens or their atoms, had a stage for which no path to a stable product was found, and the other five were off by 0.8 eV on average (about 80%). These checks, and any counts of repeated searches, are from calculations in our DFT code, another code. The quickest 26 of 28 steps that were searched afresh in both codes had the same sort of outcome, though in one a search found only a part of the path. Their r²SCAN+rVV10 barriers and other energies differed by a mean 0.018 eV (under 2%), and by at most 0.05 eV but for two reaction energies (0.13 and 0.28 eV), whose searches probably found different products. The other 2 weren't compared. RPBE has no dispersion term, so can put a state that dispersion binds, as it does a large adsorbed molecule, far too high. The methods' agreement is therefore also counted without it. A value “on a cluster” is a hybrid's on the slab, corrected to the named method on a cluster that is cut from it, and so isn't independent of that hybrid's."], "members": [{"member": "amorphous SiO₂ with 4.1 F per nm²; site 2; (*O)₂SiF₂; bond to *O (a back bond)", "note": "Its own record lists a doubt.", "r²SCAN+rVV10": 2.54, "CCSD(T) on a cluster": 2.82, "HSE06-D3(BJ)": 2.78, "rev-vdW-DF2": 2.46, "RPBE": 2.62, "ωB97M-V on a cluster": 2.65}, {"member": "α-quartz SiO₂(0001) with 9.7 F per nm²; site 1; (*O)₂SiF₂; bond to *O (a back bond)", "note": "Its own record lists a doubt.", "r²SCAN+rVV10": 2.88, "CCSD(T) on a cluster": 3.3, "HSE06-D3(BJ)": 3.25, "rev-vdW-DF2": 2.89, "RPBE": 3.58, "ωB97M-V on a cluster": 3.16}, {"member": "α-quartz SiO₂(0001) with 9.7 geminal silanols per nm²; site 1; (*O)₂SiF₂; bond to *O (a back bond)", "r²SCAN+rVV10": 2.79, "CCSD(T) on a cluster": 3.27, "HSE06-D3(BJ)": 3.22, "rev-vdW-DF2": 2.84, "RPBE": 3.76, "ωB97M-V on a cluster": 3.12}], "agreement": {"margin": 0.03, "all methods but CCSD(T) on a cluster and RPBE and ωB97M-V on a cluster": {"on_each_member's_sign": {"agree": 3, "disagree": 0}, "on_each_pair's_order": {"agree": 2, "disagree": 0, "too_close_to_tell": 1}}, "all methods": {"on_each_member's_sign": {"agree": 3, "disagree": 0}, "on_each_pair's_order": {"agree": 2, "disagree": 1}}, "HSE06-D3(BJ) against r²SCAN+rVV10": {"on_each_member's_sign": {"agree": 3, "disagree": 0}, "on_each_pair's_order": {"agree": 2, "disagree": 0, "too_close_to_tell": 1}, "mean_difference": 0.347, "mean_absolute_difference_as_percent_of_the_mean_size": 12.7, "mean_absolute_difference_in_changes_between_members_as_percent_of_their_mean_size": 55.9}, "rev-vdW-DF2 against r²SCAN+rVV10": {"on_each_member's_sign": {"agree": 3, "disagree": 0}, "on_each_pair's_order": {"agree": 3, "disagree": 0}, "mean_difference": -0.00667, "mean_absolute_difference_as_percent_of_the_mean_size": 1.7, "mean_absolute_difference_in_changes_between_members_as_percent_of_their_mean_size": 38.2}, "CCSD(T) on a cluster against r²SCAN+rVV10": {"on_each_member's_sign": {"agree": 3, "disagree": 0}, "on_each_pair's_order": {"agree": 2, "disagree": 0, "too_close_to_tell": 1}, "mean_difference": 0.393, "mean_absolute_difference_as_percent_of_the_mean_size": 14.4, "mean_absolute_difference_in_changes_between_members_as_percent_of_their_mean_size": 58.8}, "RPBE against r²SCAN+rVV10": {"on_each_member's_sign": {"agree": 3, "disagree": 0}, "on_each_pair's_order": {"agree": 2, "disagree": 1}, "mean_difference": 0.583, "mean_absolute_difference_as_percent_of_the_mean_size": 21.3, "mean_absolute_difference_in_changes_between_members_as_percent_of_their_mean_size": 261.8}, "ωB97M-V on a cluster against r²SCAN+rVV10": {"on_each_member's_sign": {"agree": 3, "disagree": 0}, "on_each_pair's_order": {"agree": 3, "disagree": 0}, "mean_difference": 0.24, "mean_absolute_difference_as_percent_of_the_mean_size": 8.8, "mean_absolute_difference_in_changes_between_members_as_percent_of_their_mean_size": 64.7}}}, {"quantity": "the largest rise on the whole way from the reactants to the products, any desorption included, in eV", "methods_and_checks": ["Plane-wave PAW DFT on slabs in VASP 6.6.1, with no zero-point terms. A learned potential proposed the structures, r²SCAN+rVV10 converged them, and any other method is a single point on those. Where 17 saddles from the same search were set against experiments, mostly for small molecules on silicon and metals, r²SCAN+rVV10's energy from the gas was off by 0.38 eV on average (70% of their mean size), and too low in 16. Against seven measured activation energies of eliminations from silanes, halodisilanes and germanes in the gas, r²SCAN+rVV10 with zero-point terms was off by 0.18 eV on average (8%), and missed our mark on the changes between like reactions (0.28 eV off, or about 100% of their mean size). On those molecules ωB97M-V (7%) and CCSD(T) (5%) met our marks. The highest step of one atom's removal didn't predict the measured activation energies of eight whole etches of Si and SiO₂, and missed our mark. Three of those, all by halogens or their atoms, had a stage for which no path to a stable product was found, and the other five were off by 0.8 eV on average (about 80%). These checks, and any counts of repeated searches, are from calculations in our DFT code, another code. The quickest 26 of 28 steps that were searched afresh in both codes had the same sort of outcome, though in one a search found only a part of the path. Their r²SCAN+rVV10 barriers and other energies differed by a mean 0.018 eV (under 2%), and by at most 0.05 eV but for two reaction energies (0.13 and 0.28 eV), whose searches probably found different products. The other 2 weren't compared. RPBE has no dispersion term, so can put a state that dispersion binds, as it does a large adsorbed molecule, far too high. The methods' agreement is therefore also counted without it. A value “on a cluster” is a hybrid's on the slab, corrected to the named method on a cluster that is cut from it, and so isn't independent of that hybrid's."], "members": [{"member": "amorphous SiO₂ with 4.1 F per nm²; site 2; (*O)₂SiF₂; bond to *O (a back bond)", "note": "Its own record lists a doubt.", "r²SCAN+rVV10": 2.54, "CCSD(T) on a cluster": 2.82, "HSE06-D3(BJ)": 2.78, "rev-vdW-DF2": 2.46, "RPBE": 2.92, "ωB97M-V on a cluster": 2.65}, {"member": "α-quartz SiO₂(0001) with 9.7 F per nm²; site 1; (*O)₂SiF₂; bond to *O (a back bond)", "note": "Its own record lists a doubt.", "r²SCAN+rVV10": 2.88, "CCSD(T) on a cluster": 3.3, "HSE06-D3(BJ)": 3.25, "rev-vdW-DF2": 2.89, "RPBE": 3.69, "ωB97M-V on a cluster": 3.16}, {"member": "α-quartz SiO₂(0001) with 9.7 geminal silanols per nm²; site 1; (*O)₂SiF₂; bond to *O (a back bond)", "r²SCAN+rVV10": 2.79, "CCSD(T) on a cluster": 3.27, "HSE06-D3(BJ)": 3.22, "rev-vdW-DF2": 2.84, "RPBE": 3.76, "ωB97M-V on a cluster": 3.12}], "agreement": {"margin": 0.03, "all methods but CCSD(T) on a cluster and RPBE and ωB97M-V on a cluster": {"on_each_member's_sign": {"agree": 3, "disagree": 0}, "on_each_pair's_order": {"agree": 2, "disagree": 0, "too_close_to_tell": 1}}, "all methods": {"on_each_member's_sign": {"agree": 3, "disagree": 0}, "on_each_pair's_order": {"agree": 2, "disagree": 1}}, "HSE06-D3(BJ) against r²SCAN+rVV10": {"on_each_member's_sign": {"agree": 3, "disagree": 0}, "on_each_pair's_order": {"agree": 2, "disagree": 0, "too_close_to_tell": 1}, "mean_difference": 0.347, "mean_absolute_difference_as_percent_of_the_mean_size": 12.7, "mean_absolute_difference_in_changes_between_members_as_percent_of_their_mean_size": 55.9}, "rev-vdW-DF2 against r²SCAN+rVV10": {"on_each_member's_sign": {"agree": 3, "disagree": 0}, "on_each_pair's_order": {"agree": 3, "disagree": 0}, "mean_difference": -0.00667, "mean_absolute_difference_as_percent_of_the_mean_size": 1.7, "mean_absolute_difference_in_changes_between_members_as_percent_of_their_mean_size": 38.2}, "CCSD(T) on a cluster against r²SCAN+rVV10": {"on_each_member's_sign": {"agree": 3, "disagree": 0}, "on_each_pair's_order": {"agree": 2, "disagree": 0, "too_close_to_tell": 1}, "mean_difference": 0.393, "mean_absolute_difference_as_percent_of_the_mean_size": 14.4, "mean_absolute_difference_in_changes_between_members_as_percent_of_their_mean_size": 58.8}, "RPBE against r²SCAN+rVV10": {"on_each_member's_sign": {"agree": 3, "disagree": 0}, "on_each_pair's_order": {"agree": 2, "disagree": 1}, "mean_difference": 0.72, "mean_absolute_difference_as_percent_of_the_mean_size": 26.3, "mean_absolute_difference_in_changes_between_members_as_percent_of_their_mean_size": 173.5}, "ωB97M-V on a cluster against r²SCAN+rVV10": {"on_each_member's_sign": {"agree": 3, "disagree": 0}, "on_each_pair's_order": {"agree": 3, "disagree": 0}, "mean_difference": 0.24, "mean_absolute_difference_as_percent_of_the_mean_size": 8.8, "mean_absolute_difference_in_changes_between_members_as_percent_of_their_mean_size": 64.7}}}, {"quantity": "the saddle's energy from the gas, in eV", "methods_and_checks": ["Plane-wave PAW DFT on slabs in VASP 6.6.1, with no zero-point terms. A learned potential proposed the structures, r²SCAN+rVV10 converged them, and any other method is a single point on those. Where 17 saddles from the same search were set against experiments, mostly for small molecules on silicon and metals, r²SCAN+rVV10's energy from the gas was off by 0.38 eV on average (70% of their mean size), and too low in 16. Against seven measured activation energies of eliminations from silanes, halodisilanes and germanes in the gas, r²SCAN+rVV10 with zero-point terms was off by 0.18 eV on average (8%), and missed our mark on the changes between like reactions (0.28 eV off, or about 100% of their mean size). On those molecules ωB97M-V (7%) and CCSD(T) (5%) met our marks. The highest step of one atom's removal didn't predict the measured activation energies of eight whole etches of Si and SiO₂, and missed our mark. Three of those, all by halogens or their atoms, had a stage for which no path to a stable product was found, and the other five were off by 0.8 eV on average (about 80%). These checks, and any counts of repeated searches, are from calculations in our DFT code, another code. The quickest 26 of 28 steps that were searched afresh in both codes had the same sort of outcome, though in one a search found only a part of the path. Their r²SCAN+rVV10 barriers and other energies differed by a mean 0.018 eV (under 2%), and by at most 0.05 eV but for two reaction energies (0.13 and 0.28 eV), whose searches probably found different products. The other 2 weren't compared. RPBE has no dispersion term, so can put a state that dispersion binds, as it does a large adsorbed molecule, far too high. The methods' agreement is therefore also counted without it. A value “on a cluster” is a hybrid's on the slab, corrected to the named method on a cluster that is cut from it, and so isn't independent of that hybrid's."], "members": [{"member": "amorphous SiO₂ with 4.1 F per nm²; site 2; (*O)₂SiF₂; bond to *O (a back bond)", "note": "Its own record lists a doubt.", "r²SCAN+rVV10": 2.16, "CCSD(T) on a cluster": 2.54, "HSE06-D3(BJ)": 2.5, "rev-vdW-DF2": 2.17, "RPBE": 2.92, "ωB97M-V on a cluster": 2.38}, {"member": "α-quartz SiO₂(0001) with 9.7 F per nm²; site 1; (*O)₂SiF₂; bond to *O (a back bond)", "note": "Its own record lists a doubt.", "r²SCAN+rVV10": 2.65, "CCSD(T) on a cluster": 3.15, "HSE06-D3(BJ)": 3.11, "rev-vdW-DF2": 2.72, "RPBE": 3.69, "ωB97M-V on a cluster": 3.0}, {"member": "α-quartz SiO₂(0001) with 9.7 geminal silanols per nm²; site 1; (*O)₂SiF₂; bond to *O (a back bond)", "r²SCAN+rVV10": 2.43, "CCSD(T) on a cluster": 2.98, "HSE06-D3(BJ)": 2.94, "rev-vdW-DF2": 2.55, "RPBE": 3.78, "ωB97M-V on a cluster": 2.82}], "agreement": {"margin": 0.03, "all methods but CCSD(T) on a cluster and RPBE and ωB97M-V on a cluster": {"on_each_member's_sign": {"agree": 3, "disagree": 0}, "on_each_pair's_order": {"agree": 3, "disagree": 0}}, "all methods": {"on_each_member's_sign": {"agree": 3, "disagree": 0}, "on_each_pair's_order": {"agree": 2, "disagree": 1}}, "HSE06-D3(BJ) against r²SCAN+rVV10": {"on_each_member's_sign": {"agree": 3, "disagree": 0}, "on_each_pair's_order": {"agree": 3, "disagree": 0}, "mean_difference": 0.437, "mean_absolute_difference_as_percent_of_the_mean_size": 18.1, "mean_absolute_difference_in_changes_between_members_as_percent_of_their_mean_size": 34.7}, "rev-vdW-DF2 against r²SCAN+rVV10": {"on_each_member's_sign": {"agree": 3, "disagree": 0}, "on_each_pair's_order": {"agree": 3, "disagree": 0}, "mean_difference": 0.0667, "mean_absolute_difference_as_percent_of_the_mean_size": 2.8, "mean_absolute_difference_in_changes_between_members_as_percent_of_their_mean_size": 22.4}, "CCSD(T) on a cluster against r²SCAN+rVV10": {"on_each_member's_sign": {"agree": 3, "disagree": 0}, "on_each_pair's_order": {"agree": 3, "disagree": 0}, "mean_difference": 0.477, "mean_absolute_difference_as_percent_of_the_mean_size": 19.8, "mean_absolute_difference_in_changes_between_members_as_percent_of_their_mean_size": 34.7}, "RPBE against r²SCAN+rVV10": {"on_each_member's_sign": {"agree": 3, "disagree": 0}, "on_each_pair's_order": {"agree": 2, "disagree": 1}, "mean_difference": 1.05, "mean_absolute_difference_as_percent_of_the_mean_size": 43.5, "mean_absolute_difference_in_changes_between_members_as_percent_of_their_mean_size": 120.4}, "ωB97M-V on a cluster against r²SCAN+rVV10": {"on_each_member's_sign": {"agree": 3, "disagree": 0}, "on_each_pair's_order": {"agree": 3, "disagree": 0}, "mean_difference": 0.32, "mean_absolute_difference_as_percent_of_the_mean_size": 13.3, "mean_absolute_difference_in_changes_between_members_as_percent_of_their_mean_size": 34.7}}}, {"quantity": "the adsorption energy, in eV", "methods_and_checks": ["Plane-wave PAW DFT on slabs in VASP 6.6.1, with no zero-point terms. A learned potential proposed the structures, r²SCAN+rVV10 converged them, and any other method is a single point on those. Where 17 saddles from the same search were set against experiments, mostly for small molecules on silicon and metals, r²SCAN+rVV10's energy from the gas was off by 0.38 eV on average (70% of their mean size), and too low in 16. Against seven measured activation energies of eliminations from silanes, halodisilanes and germanes in the gas, r²SCAN+rVV10 with zero-point terms was off by 0.18 eV on average (8%), and missed our mark on the changes between like reactions (0.28 eV off, or about 100% of their mean size). On those molecules ωB97M-V (7%) and CCSD(T) (5%) met our marks. The highest step of one atom's removal didn't predict the measured activation energies of eight whole etches of Si and SiO₂, and missed our mark. Three of those, all by halogens or their atoms, had a stage for which no path to a stable product was found, and the other five were off by 0.8 eV on average (about 80%). These checks, and any counts of repeated searches, are from calculations in our DFT code, another code. The quickest 26 of 28 steps that were searched afresh in both codes had the same sort of outcome, though in one a search found only a part of the path. Their r²SCAN+rVV10 barriers and other energies differed by a mean 0.018 eV (under 2%), and by at most 0.05 eV but for two reaction energies (0.13 and 0.28 eV), whose searches probably found different products. The other 2 weren't compared. RPBE has no dispersion term, so can put a state that dispersion binds, as it does a large adsorbed molecule, far too high. The methods' agreement is therefore also counted without it. A value “on a cluster” is a hybrid's on the slab, corrected to the named method on a cluster that is cut from it, and so isn't independent of that hybrid's."], "members": [{"member": "amorphous SiO₂ with 4.1 F per nm²; site 2; (*O)₂SiF₂; bond to *O (a back bond)", "note": "Its own record lists a doubt.", "r²SCAN+rVV10": -0.38, "CCSD(T) on a cluster": -0.27, "HSE06-D3(BJ)": -0.28, "rev-vdW-DF2": -0.3, "RPBE": 0.3, "ωB97M-V on a cluster": -0.28}, {"member": "α-quartz SiO₂(0001) with 9.7 F per nm²; site 1; (*O)₂SiF₂; bond to *O (a back bond)", "note": "Its own record lists a doubt.", "r²SCAN+rVV10": -0.24, "CCSD(T) on a cluster": -0.16, "HSE06-D3(BJ)": -0.14, "rev-vdW-DF2": -0.17, "RPBE": 0.12, "ωB97M-V on a cluster": -0.16}, {"member": "α-quartz SiO₂(0001) with 9.7 geminal silanols per nm²; site 1; (*O)₂SiF₂; bond to *O (a back bond)", "r²SCAN+rVV10": -0.36, "CCSD(T) on a cluster": -0.29, "HSE06-D3(BJ)": -0.28, "rev-vdW-DF2": -0.3, "RPBE": 0.02, "ωB97M-V on a cluster": -0.29}], "agreement": {"margin": 0.03, "all methods but CCSD(T) on a cluster and RPBE and ωB97M-V on a cluster": {"on_each_member's_sign": {"agree": 3, "disagree": 0}, "on_each_pair's_order": {"agree": 2, "disagree": 0, "too_close_to_tell": 1}}, "all methods": {"on_each_member's_sign": {"agree": 0, "disagree": 2, "too_close_to_tell": 1}, "on_each_pair's_order": {"agree": 1, "disagree": 1, "too_close_to_tell": 1}}, "HSE06-D3(BJ) against r²SCAN+rVV10": {"on_each_member's_sign": {"agree": 3, "disagree": 0}, "on_each_pair's_order": {"agree": 2, "disagree": 0, "too_close_to_tell": 1}, "mean_difference": 0.0933, "mean_absolute_difference_as_percent_of_the_mean_size": 28.6, "mean_absolute_difference_in_changes_between_members_as_percent_of_their_mean_size": 14.3}, "rev-vdW-DF2 against r²SCAN+rVV10": {"on_each_member's_sign": {"agree": 3, "disagree": 0}, "on_each_pair's_order": {"agree": 2, "disagree": 0, "too_close_to_tell": 1}, "mean_difference": 0.07, "mean_absolute_difference_as_percent_of_the_mean_size": 21.4, "mean_absolute_difference_in_changes_between_members_as_percent_of_their_mean_size": 14.3}, "CCSD(T) on a cluster against r²SCAN+rVV10": {"on_each_member's_sign": {"agree": 3, "disagree": 0}, "on_each_pair's_order": {"agree": 2, "disagree": 0, "too_close_to_tell": 1}, "mean_difference": 0.0867, "mean_absolute_difference_as_percent_of_the_mean_size": 26.5, "mean_absolute_difference_in_changes_between_members_as_percent_of_their_mean_size": 28.6}, "RPBE against r²SCAN+rVV10": {"on_each_member's_sign": {"agree": 0, "disagree": 2, "too_close_to_tell": 1}, "on_each_pair's_order": {"agree": 1, "disagree": 1, "too_close_to_tell": 1}, "mean_difference": 0.473, "mean_absolute_difference_as_percent_of_the_mean_size": 144.9, "mean_absolute_difference_in_changes_between_members_as_percent_of_their_mean_size": 228.6}, "ωB97M-V on a cluster against r²SCAN+rVV10": {"on_each_member's_sign": {"agree": 3, "disagree": 0}, "on_each_pair's_order": {"agree": 2, "disagree": 0, "too_close_to_tell": 1}, "mean_difference": 0.0833, "mean_absolute_difference_as_percent_of_the_mean_size": 25.5, "mean_absolute_difference_in_changes_between_members_as_percent_of_their_mean_size": 21.4}}}, {"quantity": "the reaction energy, in eV", "methods_and_checks": ["Plane-wave PAW DFT on slabs in VASP 6.6.1, with no zero-point terms. A learned potential proposed the structures, r²SCAN+rVV10 converged them, and any other method is a single point on those. Where 17 saddles from the same search were set against experiments, mostly for small molecules on silicon and metals, r²SCAN+rVV10's energy from the gas was off by 0.38 eV on average (70% of their mean size), and too low in 16. Against seven measured activation energies of eliminations from silanes, halodisilanes and germanes in the gas, r²SCAN+rVV10 with zero-point terms was off by 0.18 eV on average (8%), and missed our mark on the changes between like reactions (0.28 eV off, or about 100% of their mean size). On those molecules ωB97M-V (7%) and CCSD(T) (5%) met our marks. The highest step of one atom's removal didn't predict the measured activation energies of eight whole etches of Si and SiO₂, and missed our mark. Three of those, all by halogens or their atoms, had a stage for which no path to a stable product was found, and the other five were off by 0.8 eV on average (about 80%). These checks, and any counts of repeated searches, are from calculations in our DFT code, another code. The quickest 26 of 28 steps that were searched afresh in both codes had the same sort of outcome, though in one a search found only a part of the path. Their r²SCAN+rVV10 barriers and other energies differed by a mean 0.018 eV (under 2%), and by at most 0.05 eV but for two reaction energies (0.13 and 0.28 eV), whose searches probably found different products. The other 2 weren't compared. RPBE has no dispersion term, so can put a state that dispersion binds, as it does a large adsorbed molecule, far too high. The methods' agreement is therefore also counted without it. A value “on a cluster” is a hybrid's on the slab, corrected to the named method on a cluster that is cut from it, and so isn't independent of that hybrid's."], "members": [{"member": "amorphous SiO₂ with 4.1 F per nm²; site 2; (*O)₂SiF₂; bond to *O (a back bond)", "note": "Its own record lists a doubt.", "r²SCAN+rVV10": -0.17, "CCSD(T) on a cluster": -0.12, "HSE06-D3(BJ)": -0.06, "rev-vdW-DF2": -0.11, "RPBE": 0.42, "ωB97M-V on a cluster": -0.11}, {"member": "α-quartz SiO₂(0001) with 9.7 F per nm²; site 1; (*O)₂SiF₂; bond to *O (a back bond)", "note": "Its own record lists a doubt. It's to the lowest product found, which is at another bond or site than the path. The path's own is +1.05 eV in r²SCAN+rVV10.", "r²SCAN+rVV10": 0.61, "HSE06-D3(BJ)": 0.92, "rev-vdW-DF2": 0.87, "RPBE": 1.78}, {"member": "α-quartz SiO₂(0001) with 9.7 geminal silanols per nm²; site 1; (*O)₂SiF₂; bond to *O (a back bond)", "note": "It's to the lowest product found, which is at another bond or site than the path. The path's own is +1.30 eV in r²SCAN+rVV10.", "r²SCAN+rVV10": 0.67, "HSE06-D3(BJ)": 1.06, "rev-vdW-DF2": 0.96, "RPBE": 2.12}], "agreement": {"margin": 0.03, "all methods but CCSD(T) on a cluster and RPBE and ωB97M-V on a cluster": {"on_each_member's_sign": {"agree": 3, "disagree": 0}, "on_each_pair's_order": {"agree": 3, "disagree": 0}}, "all methods": {"on_each_member's_sign": {"agree": 2, "disagree": 1}, "on_each_pair's_order": {"agree": 3, "disagree": 0}}, "HSE06-D3(BJ) against r²SCAN+rVV10": {"on_each_member's_sign": {"agree": 3, "disagree": 0}, "on_each_pair's_order": {"agree": 3, "disagree": 0}, "mean_difference": 0.27, "mean_absolute_difference_as_percent_of_the_mean_size": 55.9, "mean_absolute_difference_in_changes_between_members_as_percent_of_their_mean_size": 33.3}, "rev-vdW-DF2 against r²SCAN+rVV10": {"on_each_member's_sign": {"agree": 3, "disagree": 0}, "on_each_pair's_order": {"agree": 3, "disagree": 0}, "mean_difference": 0.203, "mean_absolute_difference_as_percent_of_the_mean_size": 42.1, "mean_absolute_difference_in_changes_between_members_as_percent_of_their_mean_size": 27.4}, "RPBE against r²SCAN+rVV10": {"on_each_member's_sign": {"agree": 2, "disagree": 1}, "on_each_pair's_order": {"agree": 3, "disagree": 0}, "mean_difference": 1.07, "mean_absolute_difference_as_percent_of_the_mean_size": 221.4, "mean_absolute_difference_in_changes_between_members_as_percent_of_their_mean_size": 102.4}}}]}